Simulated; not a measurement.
{"series": "Responses to fields and strains: GaN with n Ca on cation sites and n Hf on cation sites, in a cell of 48 formula units, as a film at -2% strain", "what_changes": "the number n", "about": "These values are gathered from the members' own records, and the series may have further members that aren't given here. A pair of members is compared in the methods that have both. The methods disagree on it if two put it in opposite orders, each by more than any stated margin, and it's otherwise too close to tell if one is within that margin. Signs are counted likewise. A percentage is null where the mean size is within the margin. Agreement between methods doesn't show that they're right.", "quantities": [{"quantity": "the wurtzite phase's static permittivity along c", "methods_and_checks": ["DFT, for one domain at 0 K, from structures that the learned potential PET-MAD proposed. Each functional has its own relaxations. Against measurements, the static permittivity of stress-free cells in r²SCAN+rVV10 had errors of +0 to +1% (2 values) in GaN."], "members": [{"member": "n = 0 (Ga48N48)", "r²SCAN+rVV10": 10.3, "r²SCAN": 10.4, "PBEsol": 10.91, "LDA": 10.45}, {"member": "n = 4 (Ga40Ca4Hf4N48)", "r²SCAN+rVV10": 11.83, "r²SCAN": 11.96, "PBEsol": 12.59, "LDA": 12.12}, {"member": "n = 8 (Ga32Ca8Hf8N48)", "r²SCAN+rVV10": 12.51, "r²SCAN": 12.69, "PBEsol": 13.25, "LDA": 12.77}], "agreement": {"margin": 0.05, "all methods": {"on_each_member's_sign": {"agree": 3, "disagree": 0}, "on_each_pair's_order": {"agree": 3, "disagree": 0}}, "r²SCAN against r²SCAN+rVV10": {"on_each_member's_sign": {"agree": 3, "disagree": 0}, "on_each_pair's_order": {"agree": 3, "disagree": 0}, "mean_difference": 0.137, "mean_absolute_difference_as_percent_of_the_mean_size": 1.2, "mean_absolute_difference_in_changes_between_members_as_percent_of_their_mean_size": 3.6}, "PBEsol against r²SCAN+rVV10": {"on_each_member's_sign": {"agree": 3, "disagree": 0}, "on_each_pair's_order": {"agree": 3, "disagree": 0}, "mean_difference": 0.703, "mean_absolute_difference_as_percent_of_the_mean_size": 6.1, "mean_absolute_difference_in_changes_between_members_as_percent_of_their_mean_size": 6.8}, "LDA against r²SCAN+rVV10": {"on_each_member's_sign": {"agree": 3, "disagree": 0}, "on_each_pair's_order": {"agree": 3, "disagree": 0}, "mean_difference": 0.233, "mean_absolute_difference_as_percent_of_the_mean_size": 2.0, "mean_absolute_difference_in_changes_between_members_as_percent_of_their_mean_size": 6.3}}}, {"quantity": "the wurtzite phase's e33, in C/m²", "methods_and_checks": ["DFT, for one domain at 0 K, from structures that the learned potential PET-MAD proposed. Each functional has its own relaxations. This quantity wasn't checked against measurements in GaN."], "members": [{"member": "n = 0 (Ga48N48)", "r²SCAN+rVV10": 0.59, "r²SCAN": 0.52, "PBEsol": 0.55, "LDA": 0.62}, {"member": "n = 4 (Ga40Ca4Hf4N48)", "r²SCAN+rVV10": 0.74, "r²SCAN": 0.68, "PBEsol": 0.71, "LDA": 0.78}, {"member": "n = 8 (Ga32Ca8Hf8N48)", "r²SCAN+rVV10": 0.88, "r²SCAN": 0.79, "PBEsol": 0.84, "LDA": 0.92}], "agreement": {"margin": 0.015, "all methods": {"on_each_member's_sign": {"agree": 3, "disagree": 0}, "on_each_pair's_order": {"agree": 3, "disagree": 0}}, "r²SCAN against r²SCAN+rVV10": {"on_each_member's_sign": {"agree": 3, "disagree": 0}, "on_each_pair's_order": {"agree": 3, "disagree": 0}, "mean_difference": -0.0733, "mean_absolute_difference_as_percent_of_the_mean_size": 10.0, "mean_absolute_difference_in_changes_between_members_as_percent_of_their_mean_size": 10.3}, "PBEsol against r²SCAN+rVV10": {"on_each_member's_sign": {"agree": 3, "disagree": 0}, "on_each_pair's_order": {"agree": 3, "disagree": 0}, "mean_difference": -0.0367, "mean_absolute_difference_as_percent_of_the_mean_size": 5.0, "mean_absolute_difference_in_changes_between_members_as_percent_of_their_mean_size": 3.4}, "LDA against r²SCAN+rVV10": {"on_each_member's_sign": {"agree": 3, "disagree": 0}, "on_each_pair's_order": {"agree": 3, "disagree": 0}, "mean_difference": 0.0367, "mean_absolute_difference_as_percent_of_the_mean_size": 5.0, "mean_absolute_difference_in_changes_between_members_as_percent_of_their_mean_size": 3.4}}}, {"quantity": "the wurtzite phase's d33 with its plane clamped, in pm/V", "methods_and_checks": ["DFT, for one domain at 0 K, from structures that the learned potential PET-MAD proposed. Each functional has its own relaxations. This quantity wasn't checked against measurements in GaN."], "members": [{"member": "n = 0 (Ga48N48)", "r²SCAN+rVV10": 1.31, "r²SCAN": 1.17, "PBEsol": 1.29, "LDA": 1.35}, {"member": "n = 4 (Ga40Ca4Hf4N48)", "r²SCAN+rVV10": 2.19, "r²SCAN": 2.03, "PBEsol": 2.23, "LDA": 2.28}, {"member": "n = 8 (Ga32Ca8Hf8N48)", "r²SCAN+rVV10": 3.34, "r²SCAN": 3.03, "PBEsol": 3.34, "LDA": 3.45}], "agreement": {"margin": 0.05, "all methods": {"on_each_member's_sign": {"agree": 3, "disagree": 0}, "on_each_pair's_order": {"agree": 3, "disagree": 0}}, "r²SCAN against r²SCAN+rVV10": {"on_each_member's_sign": {"agree": 3, "disagree": 0}, "on_each_pair's_order": {"agree": 3, "disagree": 0}, "mean_difference": -0.203, "mean_absolute_difference_as_percent_of_the_mean_size": 8.9, "mean_absolute_difference_in_changes_between_members_as_percent_of_their_mean_size": 8.4}, "PBEsol against r²SCAN+rVV10": {"on_each_member's_sign": {"agree": 3, "disagree": 0}, "on_each_pair's_order": {"agree": 3, "disagree": 0}, "mean_difference": 0.00667, "mean_absolute_difference_as_percent_of_the_mean_size": 0.9, "mean_absolute_difference_in_changes_between_members_as_percent_of_their_mean_size": 3.0}, "LDA against r²SCAN+rVV10": {"on_each_member's_sign": {"agree": 3, "disagree": 0}, "on_each_pair's_order": {"agree": 3, "disagree": 0}, "mean_difference": 0.08, "mean_absolute_difference_as_percent_of_the_mean_size": 3.5, "mean_absolute_difference_in_changes_between_members_as_percent_of_their_mean_size": 3.4}}}, {"quantity": "the wurtzite phase's thickness coupling kt², in %", "methods_and_checks": ["DFT, for one domain at 0 K, from structures that the learned potential PET-MAD proposed. Each functional has its own relaxations. This quantity wasn't checked against measurements in GaN."], "members": [{"member": "n = 0 (Ga48N48)", "r²SCAN+rVV10": 0.8, "r²SCAN": 0.7, "PBEsol": 0.7, "LDA": 0.9}, {"member": "n = 4 (Ga40Ca4Hf4N48)", "r²SCAN+rVV10": 1.5, "r²SCAN": 1.3, "PBEsol": 1.4, "LDA": 1.6}, {"member": "n = 8 (Ga32Ca8Hf8N48)", "r²SCAN+rVV10": 2.6, "r²SCAN": 2.1, "PBEsol": 2.3, "LDA": 2.7}], "agreement": {"margin": 0.15, "all methods": {"on_each_member's_sign": {"agree": 3, "disagree": 0}, "on_each_pair's_order": {"agree": 3, "disagree": 0}}, "r²SCAN against r²SCAN+rVV10": {"on_each_member's_sign": {"agree": 3, "disagree": 0}, "on_each_pair's_order": {"agree": 3, "disagree": 0}, "mean_difference": -0.267, "mean_absolute_difference_as_percent_of_the_mean_size": 16.3, "mean_absolute_difference_in_changes_between_members_as_percent_of_their_mean_size": 22.2}, "PBEsol against r²SCAN+rVV10": {"on_each_member's_sign": {"agree": 3, "disagree": 0}, "on_each_pair's_order": {"agree": 3, "disagree": 0}, "mean_difference": -0.167, "mean_absolute_difference_as_percent_of_the_mean_size": 10.2, "mean_absolute_difference_in_changes_between_members_as_percent_of_their_mean_size": 11.1}, "LDA against r²SCAN+rVV10": {"on_each_member's_sign": {"agree": 3, "disagree": 0}, "on_each_pair's_order": {"agree": 3, "disagree": 0}, "mean_difference": 0.1, "mean_absolute_difference_as_percent_of_the_mean_size": 6.1, "mean_absolute_difference_in_changes_between_members_as_percent_of_their_mean_size": 0.0}}}, {"quantity": "the wurtzite phase's C33, in GPa", "methods_and_checks": ["DFT, for one domain at 0 K, from structures that the learned potential PET-MAD proposed. Each functional has its own relaxations. Against measurements, the stiffness of stress-free cells in r²SCAN+rVV10 had errors of −2 to +5% (5 values) in GaN."], "members": [{"member": "n = 0 (Ga48N48)", "r²SCAN+rVV10": 449.0, "r²SCAN": 443.0, "PBEsol": 425.0, "LDA": 455.0}, {"member": "n = 4 (Ga40Ca4Hf4N48)", "r²SCAN+rVV10": 338.0, "r²SCAN": 335.0, "PBEsol": 320.0, "LDA": 341.0}, {"member": "n = 8 (Ga32Ca8Hf8N48)", "r²SCAN+rVV10": 263.0, "r²SCAN": 260.0, "PBEsol": 250.0, "LDA": 267.0}], "agreement": {"margin": 1.5, "all methods": {"on_each_member's_sign": {"agree": 3, "disagree": 0}, "on_each_pair's_order": {"agree": 3, "disagree": 0}}, "r²SCAN against r²SCAN+rVV10": {"on_each_member's_sign": {"agree": 3, "disagree": 0}, "on_each_pair's_order": {"agree": 3, "disagree": 0}, "mean_difference": -4.0, "mean_absolute_difference_as_percent_of_the_mean_size": 1.1, "mean_absolute_difference_in_changes_between_members_as_percent_of_their_mean_size": 1.6}, "PBEsol against r²SCAN+rVV10": {"on_each_member's_sign": {"agree": 3, "disagree": 0}, "on_each_pair's_order": {"agree": 3, "disagree": 0}, "mean_difference": -18.3, "mean_absolute_difference_as_percent_of_the_mean_size": 5.2, "mean_absolute_difference_in_changes_between_members_as_percent_of_their_mean_size": 5.9}, "LDA against r²SCAN+rVV10": {"on_each_member's_sign": {"agree": 3, "disagree": 0}, "on_each_pair's_order": {"agree": 3, "disagree": 0}, "mean_difference": 4.33, "mean_absolute_difference_as_percent_of_the_mean_size": 1.2, "mean_absolute_difference_in_changes_between_members_as_percent_of_their_mean_size": 1.6}}}]}